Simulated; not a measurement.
{"formula": "Ba3Mo2O6N2", "space_group": "R-3m", "property": "band gap", "method": {"name": "HSE06, without phonons or spin–orbit coupling, but for the values that name the coupling", "program": "dft"}, "notes": ["HSE06's band edges were sought on its k-mesh, at points where the ground state's bands lie at or near their edges, and where its own levels pointed to a narrower gap. So a place that symmetry doesn't fix is usually taken from those bands, and is only rough.", "Coordinates of k are in the reciprocal axes of the conventional cell."], "caution": "The crystal's structure or ground state is in some doubt; see the notes after the results.", "values": {"band_gap_eV": 4.35, "gap_type": "indirect", "valence_top_at": "zone-boundary point k = (0, 0, 1.5)", "conduction_bottom_at": "zone-boundary point k = (0.5, 0, 0.5)", "least_direct_gap_eV": 4.5, "least_direct_gap_at": "near k = (0.42, 0, 0.83)", "band_gap_with_spin_orbit_eV": 4.33}, "structure": {"cell": {"a": 5.99, "c": 21.422}, "sites": [["Ba", "3a", 0, 0, 0], ["Ba", "6c", 0, 0, 0.2016], ["Mo", "6c", 0, 0, 0.4068], ["O", "18h", 0.167, 0.833, 0.1017], ["N", "6c", 0, 0, 0.3263]], "relaxed_in": "r²SCAN", "starting_structure": "a calculated one from the Materials Project"}, "ground_state": {"method": "r²SCAN", "program": "dft", "energy_above_hull_meV_per_atom": 9, "band_gap_eV": 3.45, "magnetic_order": "none"}, "notes_on_the_results": {"notes": ["The gap with spin–orbit coupling is HSE06's, less the 0.02 eV that the coupling takes from the gap in r²SCAN on this structure.", "The remaining notes are on the crystal's structure and ground state.", "The crystal lies 9 meV per atom above another structure of this formula, one from our own calculations in space group C2."], "on_the_method": {"known_error": "In our tests on 35 oxides of early transition metals to which it gave over 4 eV, HSE06's gap was always wider than the measured one, mostly an edge of absorption, by 1.0 eV on average."}}, "run_times": {"this_property": ["HSE06 single point with band energies (13 atoms, 25 k-points, bands at 4 k-points): 14 s on 16 vCPUs (AMD EPYC).", "r²SCAN+SOC single point with band energies (13 atoms, 50 k-points, with a search for the band edges over many further k-points): 10 s on 16 vCPUs (AMD EPYC).", "Together these used 6.4 vCPU-minutes.", "Of these, the runs added for a study of the band edges with spin–orbit coupling (methods run: r²SCAN+SOC) used 2.7 vCPU-minutes.", "A calculation may also rest on runs that weren't added for it."]}}